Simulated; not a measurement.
{"step": "MoF5* → MoF4* + F*", "covered_by": "F*, 20 in the cell, or 14.8 a nm²", "face": "Mo₃Si(110)", "about": "Part of a network of reactions for the thermal atomic layer deposition of Mo3Si on itself. The slab was cut from the crystal at rev-vdW-DF2's lattice (a = 4.891 Å), and is 6.7 Å thick, with its lowest 44% of atoms held and Si outermost. In rev-vdW-DF2 it had the lowest surface energy of 15 endings of 5 low-index faces that aren't polar, each in its smallest cell, at chemical potentials midway between those of the film's equilibria with its two neighbouring solids. In rev-vdW-DF2's tests of this slab with Cl, CO and an adatom, a finer k-mesh than the energies' moved an energy of adsorption by up to 0.008 eV (0.5%), a wider cell (where the site was the same) by 0.005 eV (0.3%), and more held layers by 0.05 eV (3.1%), where the percentages are of those energies' mean size.", "method": "Plane-wave PAW DFT in our DFT code. rev-vdW-DF2 made the structures and vibrations, from starts that learned potentials proposed, and r²SCAN+rVV10, optB88-vdW and RPBE are single points on those structures. optB88-vdW is close kin to rev-vdW-DF2, so their agreement shows little. RPBE has no dispersion, so it binds large fragments too weakly, to the slab and to each other. A star marks what is adsorbed. Energies are electronic, with no zero-point energy unless they say so. PET-MAD ran with D3 dispersion. The slab is Mo48Si24, with its lowest 32 atoms held, in a cell of 1.35 nm² by 22.5 Å, with a dipole correction. Its k-mesh is 2×2 shifted for structures and 3×3 shifted for energies, which are extrapolated from a Gaussian smearing of 0.2 eV. Each energy had a search for lower electronic states. rev-vdW-DF2's also tested for a magnet, and the other methods have spin only where it found one. In a bond or a structure the slab's atoms are marked (s) and the layer's (l), and z is from the slab's highest atom under the layer alone. Atoms count as bonded within 1.22 times the sum of their covalent radii plus 0.1 Å, and hollows of different stacking aren't told apart. Wavenumbers are with the slab held still, so by the reduced mass the stretch of a bond to one of its atoms is too low, by up to about half where that atom is much the lighter. The layer is held still too, so the stretch of a heavy atom's bond to one of its light atoms can be several times too low. The layer's copies are spectators, and whatever the equation names is added to them. Every structure has that same count, which stay whole on the slab but are arranged anew, and its energy is taken against the layer alone, as its own search arranged it, which needn't be the lowest way. What is added can squeeze the spectators into the rest of a small cell, which can cost more than on a wide face at this coverage. Only a metal atom that is added, bare or in a complex, may bond to spectators, and not if one of its ligands is their like. Any other bond to one counts as another species, and so as another step. Whether such a layer would form, or last at a process's temperature, isn't tested here. Each reactant and product is at its lowest found, in a cell of its own with the whole layer. But MoF5* was sought by landing the free molecule, so a lower form may lie behind a barrier. A path may pass through such a form, and the values still count from the given one.", "the_layer_alone_in_rev-vdW-DF2": {"copies_by_their_bonds": {"F to 1 Mo and 1 Si": 13, "F to 1 Si": 7}, "it_rebuilds_the_face": "It moves atoms of the slab by up to about 1.2 Å."}, "search": "The learned potential PET-MAD began 36 scans and 80 guesses with the bonds half made, tried tops in 96 further arrangements of the spectators, and refined the lowest. DFT tried 1 of its lowest paths, and a lower one may exist. Moves between sites, of the spectators too, are taken to be faster than the step.", "known_errors": ["Against 15 barriers of small molecules on Ru, Rh, Ir and NiAl, derived from measurements (three are those of functionals that match molecular beams, one of them RPBE), the mean absolute error was 0.41 eV (46% of the mean size) in rev-vdW-DF2, 0.50 (55%) in r²SCAN+rVV10, 0.35 (39%) in optB88-vdW and 0.16 (18%) in RPBE. On average rev-vdW-DF2 put the 7 from the gas 0.56 eV (77%) too low, the 5 splittings on the surface 0.29 eV (31%) too low and the 3 recombinations 0.28 eV (22%) too high. In rev-vdW-DF2, 29 differences between them of over 0.2 eV (0.87 on average) were 58% off, and 86% had the right sign. So rev-vdW-DF2 missed our pass mark (0.2 eV and 25%, with differences under 50% off and 85% right in sign). RPBE met it. Trends between faces are barely tested. No measured case had a halogen, a precursor or a large ligand, or was on Mo or a silicide.", "In all 26 whole reactions that were checked against tabulated enthalpies (of metal halides, carbonyls and RuO₄), all four methods put the way from the gaseous precursor to the film too far uphill, by a mean 1.6 to 1.9 eV a molecule (47% to 57% of the mean size). Their spread doesn't show this error, and how it's shared among the steps is unknown.", "That check is of clean faces. Among spectators only two values were checked, water's binding among O on Ru and CO's barrier to burning among O on Rh (with 0.44 of a layer, against the measured 0.5), and the mean absolute error was 0.18 eV (20% of the mean size) in rev-vdW-DF2, 0.33 (37%) in r²SCAN+rVV10, 0.18 (21%) in optB88-vdW and 0.27 (30%) in RPBE. These are too few for a pass.", "A lower arrangement may exist. A fragment that is no step's reactant has seldom had such a start.", "Of 161 random states and tops on covered faces, a search twice as long from another seed found one lower by over 0.1 eV for 29 (18%), by 1.12 eV at most, and only a higher one for 25. It found one for 1 of the 2 that had none.", "In 14 random cases with no spin in the narrower cells, VASP's r²SCAN+rVV10 gave the saddles' heights over their two ends within 0.008 eV of this program's on average (1.0% of their mean size), and 0.04 eV at worst."], "outcome": "On the lowest proposed path DFT couldn't converge this step's saddle, so the barrier is only an estimate, which may be too high or too low. The top is no stationary point: DFT relaxed it with its reacting coordinates held where PET-MAD's path was highest, and with springs on any other bond within the adsorbate that was about to part. Its distances from the slab were held too, as a first relaxation slid away from that point or was otherwise unsound. ", "top_above_the_reactants_eV": {"clean": {"rev-vdW-DF2": 0.21, "r²SCAN+rVV10": 0.23, "optB88-vdW": 0.21, "RPBE": 0.12}}, "top_above_the_free_molecule_eV": {"clean": {"rev-vdW-DF2": -2.69, "r²SCAN+rVV10": -2.9, "optB88-vdW": -2.7, "RPBE": -1.36}}, "in_rev-vdW-DF2": {"apart": {"MoF5*": "F to 1 Mo", "F*": "F to 1 Mo and 1 Si"}, "at_the_top": {"bonds_to_the_slab_Å": {"Mo1–Si(s)": [2.75], "Mo1–Mo(s)": [3.22], "F2–Si(s)": [1.9], "F2–Mo(s)": [2.13]}, "own_bonds_Å": {"Mo1–F2": 2.39, "Mo1–F3": 1.86, "Mo1–F4": 1.87, "Mo1–F5": 1.88, "Mo1–F6": 1.83}, "bader_charge_e": -0.75, "bader_charges_e": {"Mo1": 2.28, "F2": -0.79, "F3": -0.53, "F4": -0.57, "F5": -0.61, "F6": -0.52}, "work_function_eV": {"the_layer_alone": 6.29, "with_it": 6.38}, "moment_of_the_cell_μB": 1.17, "wavenumbers_cm-1": "47i 44 55 88 100 112 131 184 190 232 239 275 301 405 552 627 660 683", "to_the_nearest_spectators_Å": ["F2–F(l) 2.39", "F2–F(l) 2.50", "F2–F(l) 2.53"]}}, "notes": ["MoF5* is bound differently on the clean face (Mo to 3 Mo and 3 Si; F to 1 Mo; F to 1 Si (×3)), so the two faces' values are of unlike states.", "In RPBE the reactant lies above the free molecule at this structure, so barriers and rates from that state mean little there."], "doubts": ["Some of these results are doubtful; see the notes after them."], "notes_on_the_results": {"doubts": ["MoF5*, with the layer, moves an atom of the slab by about 1.15 Å, so it doesn't simply lie on the face as that was cut.", "In rev-vdW-DF2 1 of 6 starts of MoF5* didn't stay as they were. The lowest of those became MoF4* + F*, 1.02 eV above the given state, which may be short-lived.", "In rev-vdW-DF2 1 of 4 starts of MoF5* on the clean face didn't stay as they were. The lowest of those became MoF4* + F*, 0.06 eV above the given state, which may be short-lived.", "F*, with the layer, moves an atom of the slab by about 1.13 Å, so it doesn't simply lie on the face as that was cut.", "The top, with the layer, moves an atom of the slab by about 1.08 Å, so it doesn't simply lie on the face as that was cut."]}, "run_times": ["a search for a fragment's layers with the learned potential PET-MAD (104 atoms): 5,550 s on 16 vCPUs (AMD EPYC).", "anneals by molecular dynamics, and relaxations with a learned potential, and not DFT (92 atoms): 136 s on one shared H100.", "relaxations with a learned potential, and not DFT (92 atoms): 2 s on one shared H100.", "rev-vdW-DF2 relaxation of a slab in our DFT code, 5 runs (92 atoms): 102 to 288 s each on 16 vCPUs (AMD EPYC, Intel Xeon).", "rev-vdW-DF2 single point on a slab in our DFT code, with a search for lower electronic states, 3 runs (92 to 98 atoms): 34 to 847 s each on 16 vCPUs (Intel Xeon).", "a search for a fragment's poses with the learned potential PET-MAD (78 atoms): 1,354 s on 16 vCPUs (AMD EPYC).", "a search for a step's saddles with the learned potential PET-MAD, 2 runs (78 to 98 atoms): 873 to 2,914 s each on 16 vCPUs (AMD EPYC).", "a search for a fragment's poses among spectators with the learned potential PET-MAD (98 atoms): 1,519 s on 16 vCPUs (AMD EPYC).", "rev-vdW-DF2 search for a saddle and its ends in our DFT code, with the learned potential PET-MAD choosing the steps (98 atoms): 7,286 s on 16 vCPUs (Intel Xeon).", "r²SCAN+rVV10 single point on a slab in our DFT code, with a search for lower electronic states, 2 runs (92 to 98 atoms): 704 to 843 s each on 16 vCPUs (Intel Xeon).", "optB88-vdW single point on a slab in our DFT code, with a search for lower electronic states, 2 runs (92 to 98 atoms): 87 to 341 s each on 16 vCPUs (AMD EPYC, Intel Xeon).", "RPBE single point on a slab in our DFT code, with a search for lower electronic states, 2 runs (92 to 98 atoms): 63 to 310 s each on 16 vCPUs (AMD EPYC, Intel Xeon).", "rev-vdW-DF2 relaxation of a held top in our DFT code, with the learned potential PET-MAD choosing the steps (98 atoms): 515 s on 16 vCPUs (Intel Xeon).", "rev-vdW-DF2 force constants of an adsorbate by finite differences in our DFT code (98 atoms): 1,312 s on 16 vCPUs (Intel Xeon)."]}